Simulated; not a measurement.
{"formula": "CaGdCuSe2S", "space_group": "Cmcm", "property": "magnetic ground state among collinear orders", "method": {"name": "r²SCAN", "program": "dft", "known_error": "On compounds whose moments are Gd's in our tests, it told rightly whether a magnet has a net moment or is an antiferromagnet in 74 of 88, and gave a net moment to 14 of the 68 antiferromagnets. Its competing phases and elements may have used any of our builds. Put on one zero, their energies agreed within 0.13 meV per atom in nine of ten, but about one magnetic run in fifty ended in another state."}, "notes": ["The moments are spins alone, and a site's is that within a sphere whose radius is about 0.4 of its atom's shortest bond.", "The gap in r²SCAN is typically 20 to 30% too narrow, by our tests."], "caution": "Some of these results are doubtful; see the notes after them.", "values": {"magnetic_order": "antiferromagnetic", "kind_of_order_is_decided_in_this_method": false, "net_moment_μB_per_formula_unit": 0.0, "site_moments_μB": {"Gd": [6.97, -6.97]}, "list_of_orders": [{"order": "spins opposed in none of the Gd–Gd pairs at 3.97 Å, all at 5.21 Å and all at 6.80 Å", "energy_meV_per_magnetic_atom": -0.4}, {"order": "the ground state's order (spins opposed in none of the Gd–Gd pairs at 3.97 Å, all at 5.21 Å and none at 6.80 Å)", "energy_meV_per_magnetic_atom": -0.4}, {"order": "spins opposed in all of the Gd–Gd pairs at 3.97 Å, none at 5.21 Å and half at 6.80 Å", "energy_meV_per_magnetic_atom": -0.4}, {"order": "spins opposed in all of the Gd–Gd pairs at 3.97 Å, all at 5.21 Å and half at 6.80 Å", "energy_meV_per_magnetic_atom": -0.4}, {"order": "parallel spins", "energy_meV_per_magnetic_atom": 0}]}, "structure": {"cell": {"a": 3.972, "b": 12.999, "c": 10.421}, "sites": [["Ca", "4c", 0, 0.2578, 0.25], ["Gd", "4a", 0, 0, 0], ["Cu", "4c", 0, 0.5211, 0.25], ["Se", "8f", 0, 0.3537, 0.5746], ["S", "4c", 0, 0.9199, 0.25]], "relaxed_in": "r²SCAN", "starting_structure": "a calculated one from the Open Quantum Materials Database"}, "ground_state": {"method": "r²SCAN", "program": "dft", "energy_above_hull_meV_per_atom": 8}, "notes_on_the_results": {"notes": ["By their coarse meshes of k-points, the list's energies can be several meV off.", "The lowest orders that were compared lie within 1 meV per magnetic atom of each other, so in this method the crystal would order only below about 10 K, if at all, unless other pairs of spins couple more strongly.", "The magnetic order is undecided, since the lowest states are too close to rank with confidence. One of them has a net moment of 7.0 μB per formula unit, and the values are for another. Spins are parallel out to 3.97 Å, and opposed in all of the Gd–Gd pairs at 5.21 Å and in all at 6.55 Å. The spins form alternating (001) layers, 5.2 Å apart.", "This is the lowest state found from nine collinear starts. The list's distances and energies, per Gd, are from rougher runs with fewer k-points, on the structure relaxed from parallel spins. With the full k-points, and relaxed only where that promised a gain, this state lies 0.4 meV per Gd below parallel spins. Relaxing this order promised next to no gain, so its structure is the one to which the parallel start relaxed. The gap depends on the order: in r²SCAN and on the same k-points, another state, with a net moment of 7.0 μB per formula unit, has a gap that is 0.23 eV narrower. In the rougher runs, an opposed order at −0.4 meV per Gd has a gap in r²SCAN that is 0.30 eV wider than parallel spins'. The list leaves out further states, from −0.3 up."]}}